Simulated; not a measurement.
{"formula": "LiBa4Pu3O12", "space_group": "C2/m", "property": "Bader charges", "method": {"name": "r²SCAN+U (U = 1 eV on Pu), with Bader's analysis of the density", "program": "our DFT code", "known_error": "In our tests on over 100 crystals, our DFT code's and VASP's mean charges of an element differed by 0.01 e in the median, and by about 0.3 e at most, in perchlorates, where our DFT code's match a calculation with all the electrons."}, "notes": ["Sites are numbered by element in the order of the structure's list, and are given only where an element's atoms differ by 0.05 e or more.", "A Bader charge is not an oxidation state: in a salt it's usually smaller, and in an alloy it also counts how the atoms share the space.", "Our own script averages the atoms' charges, and gives any maximum of the density on a bond between two like atoms of a non-metal or metalloid to those atoms.", "The values leave out spin–orbit coupling.", "The remaining notes are on the crystal's structure and ground state.", "An order of f orbitals can distort a crystal far more here than it really does.", "r²SCAN+U can choose the wrong magnetic order, or give one to a crystal that really has none."], "caution": "The crystal's structure or ground state is in some doubt; see the notes after the results.", "values": {"mean_charges_e": {"Li": 0.93, "Ba": 1.6, "Pu": 2.51, "O": -1.24}, "charges_of_unlike_sites_e": {"O1": -1.28, "O2": -1.2, "O3": -1.28, "O4": -1.2}, "mean_basin_volumes_Å3": {"Li": 3.8, "Ba": 24.0, "Pu": 14.3, "O": 15.1}}, "structure": {"cell": {"a": 8.625, "b": 12.278, "c": 7.475, "beta": 125.13}, "sites": [["Li", "2a", 0, 0, 0], ["Ba", "2c", 0, 0, 0.5], ["Ba", "2d", 0, 0.5, 0.5], ["Ba", "4e", 0.25, 0.25, 0], ["Pu", "2b", 0, 0.5, 0], ["Pu", "4f", 0.25, 0.25, 0.5], ["O", "4h", 0, 0.2195, 0.5], ["O", "4i", 0.2436, 0, 0.9477], ["O", "8j", 0.0868, 0.3732, 0.2462], ["O", "8j", 0.1603, 0.1357, 0.2678]], "relaxed_in": "r²SCAN+U (U = 1 eV on Pu)", "starting_structure": "a calculated one from the Alexandria database"}, "ground_state": {"method": "r²SCAN+U", "program": "our DFT code", "energy_above_hull_meV_per_atom": 0, "magnetic_order": "ferrimagnetic", "kind_of_order_is_decided_in_this_method": false}, "notes_on_the_results": {"notes": ["The remaining notes are on the crystal's structure and ground state.", "The crystal's relaxation began in space group Im-3m with 20 atoms in the primitive cell, and didn't keep that symmetry.", "The ground state's moments on plutonium are the spins alone, without the orbital moments that spin–orbit coupling brings. The real moments on plutonium, and their order, may be quite different, or they may vanish.", "The magnetic order is undecided, since most of the net moment is that of Pu spins, alone or in chains or layers, on which the other spins' couplings largely cancel, and no order was obtained that differs only in that these alternate.", "The pattern of the opposed spins is in doubt, since the order that was lowest in rougher runs seems to lack a change of structure by which the ground state gained."]}, "run_times": {"this_property": ["Our DFT code, r²SCAN+U single point with Bader charges (20 atoms, 108 k-points, spin-polarised): 43 s on 16 vCPUs (AMD EPYC)."]}}